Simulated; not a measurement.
{"formula": "Cu2CdSiTe4", "space_group": "I-42m", "property": "phonon spectrum", "method": {"name": "harmonic phonons by finite displacements in r²SCAN+rVV10", "program": "The DFT code for the forces and phonopy 4.13 for the interpolation, with our own scripts for the force constants and sums", "known_error": "In our tests of r²SCAN on insulators without moments, the highest optical frequency at Γ, without any longitudinal shift, was typically 1.3% from the measured one (91 crystals) and the entropy at 298 K 1.2% (62), with nine in ten within about 6 and 4%, but one soft polar mode was 30% too low."}, "notes": ["The force constants are from frozen waves at 4 distinct wavevectors, on a superlattice that is at least 12 Å across.", "The LO–TO splitting is from Born charges and ε∞ found by perturbation theory with r²SCAN.", "The optical frequencies at Γ are without the shift of the longitudinal modes.", "The sums over the modes are given whether or not the crystal survives to each temperature, and leave out anharmonicity and thermal expansion.", "An instability between the calculated wavevectors could be missed, as could a weak one to a uniform strain.", "The Debye temperature is that of a Debye spectrum with the same mean frequency, and can lie far from the usual one, which rests on the sound waves.", "The dispersion's lines are in the reciprocal axes of the conventional cell, and run from Γ up to the wave that doubles the primitive cell. A point with * is interpolated, which is least sure for the lowest branches, and can make a real mode imaginary. At ζ = 0 the longitudinal modes have their shift for that direction.", "Wavevectors q are in the reciprocal axes of the conventional cell.", "The values leave out spin–orbit coupling.", "The remaining notes are on the crystal's structure and ground state.", "r²SCAN+rVV10 puts Cu's and Ag's filled d levels too high, so such a compound's gap is typically 0.6 to 1.1 eV too narrow, and can close.", "With spin–orbit coupling a gap in r²SCAN+rVV10 is usually too narrow, so it needn't be nearer the real one than the gap without."], "values": {"has_imaginary_modes": false, "highest_frequency_cm-1": 363, "optical_frequencies_at_gamma_cm-1": [42, 42, 65, 69, 83, 83, 134, 136, 136, 136, 143, 150, 161, 163, 163, 173, 177, 177, 323, 323, 356], "highest_longitudinal_frequency_at_gamma_cm-1": 363, "frequencies_at_zone_boundary_cm-1": {"q = (1/2, 1/2, 0)": [36, 38, 41, 41, 43, 52, 71, 74, 111, 121, 127, 135, 143, 147, 158, 161, 162, 166, 167, 175, 179, 326, 341, 362], "q = (1/2, 0, 1/2)": [40, 43, 54, 56, 57, 69, 76, 78, 99, 101, 118, 132, 142, 146, 155, 159, 159, 171, 173, 178, 179, 330, 334, 348], "q = (0, 0, 1)": [40, 40, 43, 43, 51, 53, 71, 71, 96, 96, 140, 140, 150, 150, 156, 158, 162, 162, 166, 178, 178, 335, 335, 363]}, "dispersion_cm-1": {"(ζ, 0, 0)": {"ζ = 0": [0, 0, 0, 42, 43, 65, 69, 83, 83, 134, 136, 136, 141, 143, 151, 161, 163, 165, 173, 177, 179, 323, 330, 356], "ζ = 1/4*": [27, 31, 45, 47, 50, 62, 70, 81, 81, 122, 127, 140, 143, 145, 152, 159, 161, 166, 176, 177, 179, 326, 331, 351], "ζ = 1/2*": [39, 48, 51, 51, 62, 71, 75, 77, 92, 110, 116, 135, 136, 150, 154, 159, 160, 171, 174, 178, 179, 330, 334, 347], "ζ = 3/4*": [41, 46, 49, 52, 54, 58, 72, 73, 102, 102, 125, 138, 139, 154, 155, 157, 160, 170, 171, 176, 179, 334, 335, 355], "ζ = 1": [40, 40, 43, 43, 51, 53, 71, 71, 96, 96, 140, 140, 150, 150, 156, 158, 162, 162, 166, 178, 178, 335, 335, 363]}, "(ζ, ζ, 0)": {"ζ = 0": [0, 0, 0, 42, 43, 65, 69, 83, 83, 134, 136, 136, 141, 143, 151, 161, 163, 165, 173, 177, 179, 323, 330, 356], "ζ = 1/8*": [17, 21, 36, 43, 48, 63, 69, 80, 83, 126, 130, 141, 142, 145, 150, 160, 162, 166, 175, 177, 178, 326, 329, 354], "ζ = 1/4*": [30, 40, 43, 46, 58, 69, 70, 70, 82, 121, 126, 138, 145, 146, 154, 158, 160, 166, 176, 176, 179, 328, 332, 353], "ζ = 3/8*": [38, 42, 42, 47, 48, 57, 65, 78, 97, 126, 127, 130, 146, 147, 158, 158, 161, 165, 172, 176, 179, 327, 338, 358], "ζ = 1/2": [36, 38, 41, 41, 43, 52, 71, 74, 111, 121, 127, 135, 143, 147, 158, 161, 162, 166, 167, 175, 179, 326, 341, 362]}, "(0, 0, ζ)": {"ζ = 0": [0, 0, 0, 42, 42, 65, 69, 83, 83, 134, 136, 136, 136, 144, 151, 163, 163, 165, 173, 177, 177, 323, 323, 363], "ζ = 1/4*": [14, 14, 25, 43, 43, 63, 68, 81, 81, 133, 137, 137, 138, 141, 153, 163, 163, 164, 173, 177, 177, 325, 325, 363], "ζ = 1/2*": [27, 27, 43, 43, 46, 58, 67, 78, 78, 126, 138, 138, 142, 142, 156, 162, 163, 163, 171, 177, 177, 329, 329, 363], "ζ = 3/4*": [36, 36, 44, 44, 53, 53, 73, 73, 78, 113, 140, 140, 147, 147, 157, 159, 162, 162, 168, 178, 178, 333, 333, 363], "ζ = 1": [40, 40, 43, 43, 51, 53, 71, 71, 96, 96, 140, 140, 150, 150, 156, 158, 162, 162, 166, 178, 178, 335, 335, 363]}}, "density_of_states": {"bin_width_cm-1": 20, "percent_of_modes": [0, 5, 16, 12, 3, 5, 9, 17, 20, 0, 0, 0, 0, 0, 0, 0, 8, 4, 0]}, "mean_frequency_cm-1": 141, "mean_frequency_by_element_cm-1": {"Cu": 126, "Cd": 95, "Si": 311, "Te": 117}, "debye_temperature_of_the_mean_frequency_K": 270, "widest_gap_cm-1": 144, "branch_groups": [{"branches": 21, "range_cm-1": [0, 179], "kinetic_energy_percent": {"Te": 56, "Cu": 29, "Cd": 14}}, {"branches": 3, "range_cm-1": [323, 363], "kinetic_energy_percent": {"Si": 89, "Te": 11}}], "zero_point_energy_meV_per_atom": 26.2, "vibrational_free_energy_meV_per_atom": {"50 K": 25, "100 K": 19, "200 K": -7, "298 K": -43, "600 K": -199, "1000 K": -464}, "vibrational_entropy_J_per_K_mol_atoms": {"50 K": 7.0, "100 K": 16.9, "200 K": 31.0, "298 K": 40.3, "600 K": 57.2, "1000 K": 69.9}, "isochoric_heat_capacity_J_per_K_mol_atoms": {"50 K": 10.5, "100 K": 17.8, "200 K": 22.4, "298 K": 23.7, "600 K": 24.6, "1000 K": 24.8}, "isochoric_specific_heat_at_298_K_J_per_g_K": 0.244, "mean_on_site_force_constant_N_per_m": {"Cu": 70, "Cd": 76, "Si": 171, "Te": 131}, "rms_displacement_along_one_axis_at_298_K_Å": {"Cu": 0.133, "Cd": 0.134, "Si": 0.1, "Te": 0.107}, "rms_displacement_along_one_axis_at_0_K_Å": {"Cu": 0.053, "Cd": 0.047, "Si": 0.05, "Te": 0.04}, "rms_displacement_by_axis_at_298_K_Å": {"Cu": {"c": 0.138, "perpendicular to c": 0.131}, "Cd": {"c": 0.14, "perpendicular to c": 0.131}, "Si": {"c": 0.097, "perpendicular to c": 0.102}, "Te": {"c": 0.107, "perpendicular to c": 0.107}}}, "structure": {"cell": {"a": 6.116, "c": 11.785}, "sites": [["Cu", "4d", 0, 0.5, 0.25], ["Cd", "2a", 0, 0, 0], ["Si", "2b", 0, 0, 0.5], ["Te", "8i", 0.2299, 0.2299, 0.3652]], "relaxed_in": "r²SCAN+rVV10", "starting_structure": "a calculated one from the Materials Project"}, "ground_state": {"method": "r²SCAN+rVV10", "program": "dft", "energy_above_hull_meV_per_atom": 8, "magnetic_order": "none"}, "notes_on_the_results": {"notes": ["The zone's boundary is listed only where a wave doubles the cell. The softest mode there has 62% of its kinetic energy on Te and 38% on Cu, and moves the atoms mostly perpendicular to c. Cu moves furthest."]}, "run_times": {"this_property": ["r²SCAN+rVV10 single point (8 atoms, 256 k-points): 20 s on 4 vCPUs (AMD EPYC).", "r²SCAN+rVV10 single point, 34 runs: from 18 s (8 atoms, 256 k-points) to 49 s (16 atoms, 128 k-points) on 16 vCPUs, summing to 19 min.", "r²SCAN DFPT permittivity and Born charges with their ground state (8 atoms, 200 k-points, further k-points of its own for the field's response): 65 s on 4 vCPUs (AMD EPYC 9R05).", "phonopy, phonon spectrum and thermal properties from given force constants (8 atoms): 2 s on 4 vCPUs (AMD EPYC).", "phonopy, phonon density of states from given force constants (8 atoms): 2 s on 4 vCPUs (AMD EPYC).", "phonopy, phonon dispersion from given force constants (8 atoms): 2 s on 4 vCPUs (AMD EPYC).", "Together these used 5.1 vCPU-hours."]}}